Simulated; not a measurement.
{"title": "Si₂H₆(g) → Si₂H₅* + H*, at the two atoms of one dimer (bare Ge and bare Ge) on otherwise Cl-covered Ge(001)-2×1", "sort": "dissociative adsorption", "process": "epitaxy on Ge from the vapour, or its doping, pretreatment or contamination", "equation": "Si₂H₆(g) → Si₂H₅* + H*", "surface": "Cl-covered Ge(001)-2×1: rows of dimers, eight to a cell. Each dangling bond bears Cl, except at the reacting site. The site is the two atoms of one dimer (Ge and Ge), which are bare. What it costs to uncover a site isn't counted. In the equation, * marks a group on the surface.", "molecules": ["disilane"], "series": [{"series": "dissociative adsorption, as the cover of the other sites changes (reaction: Si₂H₆(g) → Si₂H₅* + H*; crystal: Ge; face: (001)-2×1; at the two atoms of one dimer (bare Ge and bare Ge))", "what_changes": "the cover of the other sites", "here": "Cl"}, {"series": "dissociative adsorption, as the crystal changes (reaction: Si₂H₆(g) → Si₂H₅* + H*; face: (001)-2×1; cover of the other sites: Cl; site: the two atoms of one dimer)", "what_changes": "the crystal", "here": "Ge, at the two atoms of one dimer (bare Ge and bare Ge)"}, {"series": "dissociative adsorption, as the reaction changes (crystal: Ge; face: (001)-2×1; cover of the other sites: Cl; at the two atoms of one dimer (bare Ge and bare Ge))", "what_changes": "the reaction", "here": "Si₂H₆(g) → Si₂H₅* + H*"}], "method": {"slab": "The slab has 7 atomic layers, and was built at the bulk's r²SCAN+rVV10 lattice constants. Its lowest two layers are held, as is the underside's ending of H. The top's reconstruction and cover were chosen, and weren't tested against others. For this record DFT relaxed all but the 64 held atoms of the slab's 158 (Ge₁₁₂H₃₂Cl₁₄), in a periodic cell of 16.00 by 16.00 Å at 90° (2.56 nm²) that is 27.5 Å high.", "dft": "Plane-wave PAW DFT in our DFT code, with a cutoff of 510 eV (around which the plane waves fade out), the single k-point (0.25, 0.25), Gaussian smearing of 0.02 eV and a dipole correction. Each gas is one molecule in a box, at the same cutoff. Structures were converged on r²SCAN+rVV10's own forces, to 0.03 eV/Å unless a doubt says otherwise, by our optimiser, in which a learned potential only chooses the next point. Each energy is then a single point with a search for lower electronic states, magnetic ones included. The values in HSE06-D3(BJ), rev-vdW-DF2 and RPBE are such single points on r²SCAN+rVV10's structures, and not those methods' own minima or saddles. RPBE has no dispersion term, so can put a state that dispersion binds, as it does a large adsorbed molecule, far too high.", "search": "Paths were searched with the potential PET-MAD (PET-MAD-S 1.6, learned from r²SCAN without spin), with D3(BJ) added. From 2 choices of reacting atoms it relaxed 137 poses with the bonds half made, tried to climb from 24 of them to saddles, and drove the bonds from 10 other starts, and found 11 paths, repeats included. 3 of the lowest paths were then tried in DFT. The record gives one that runs downhill from the gas if there is one, and otherwise the lowest, preferring those without side reactions. Each saddle has a negative curvature in DFT, and was followed down on both sides. A lower path, or another reaction altogether, may exist. Any barrier between the gas and the path's start wasn't searched for in DFT.", "clusters": "A value “on a cluster” is the slab's in HSE06-D3(BJ), plus the named method's less HSE06-D3(BJ)'s on H21ClGe10Si2, which is cut from each structure around the reacting atoms, with H on its 15 cut bonds. A gas is its own cluster. Those runs are our DFT code's, all-electron and scalar-relativistic, with the functionals in x2c-TZVPPall with added diffuse functions, and with no counterpoise correction. Whatever the cluster leaves out, such as most of a molecule's binding by dispersion, stays the hybrid's. As a test of the cut, the change from r²SCAN+rVV10 to HSE06-D3(BJ) in the barrier differs by 0.04 eV between cluster and slab, or 5% of that value.", "zero_point_terms": "They are harmonic, from the vibrations of 14 atoms at and around the reacting bonds, with all the others held. Each is for r²SCAN+rVV10's own states, and needn't suit a method whose value is between others.", "warnings": "The optimiser's points go through the program's interface for dynamics, which can warn of a trajectory's energy whenever the search jumps to an unrelated structure. A real change of electronic state at a given structure shows against its single point, and is then listed as a doubt."}, "known_errors": ["This sort of step missed our check against measurements. Against 3 measured activation energies of hydrides' and HCl's sticking on Si(001) and Ge(001), with zero-point terms added and the lowest of our mechanisms for each, r²SCAN+rVV10 was off by 0.33 eV on average (98% of their mean size), and too low in each. On the same structures the error was 0.26 eV (77%) in HSE06-D3(BJ), 0.21 eV (62%) in rev-vdW-DF2, 0.19 eV (57%) in RPBE. An apparent activation energy of sticking is only a rough measure of the saddle's energy from the gas.", "In 94 random steps of this kind, a second search with two to four times the tries found a path more than 0.1 eV lower, or one with no barrier, in 6, where barriers averaged 1.0 eV. Six slower ones hadn't ended, and neither search can find a mechanism that wasn't among its routes.", "On our structures, mostly of non-metals, VASP's single points repeated 133 of r²SCAN+rVV10's barriers to 0.008 eV on average (1% of their mean size), and 159 reaction energies to 0.012 eV (1%). A finer k-mesh moved such values by under 0.01 eV on average (under 1%), and by 0.17 eV at most.", "Energies are electronic ones, extrapolated to no smearing, with no zero-point, thermal or entropy terms and no spin–orbit coupling. They hold for this slab and coverage, and the slab's size wasn't varied for this case."], "reacting_bonds": {"site_and_mechanism": "Si₂H₅ goes to a surface Ge atom and H to the other", "bonds_to_form": ["Si160–Ge11", "H161–Ge12"], "bonds_to_break": ["Si160–H161"]}, "outcome": "One saddle was found on the path.", "values": [{"quantity": "barrier", "definition": "The energy of the saddle less that of the adsorbed complex. The path itself starts 0.22 eV above the latter, and no barrier between those two was calculated.", "eV": {"r²SCAN+rVV10": 0.78, "HSE06-D3(BJ)": 0.81, "rev-vdW-DF2": 0.87, "RPBE": 0.6, "ωB97M-V on a cluster": 0.97}, "agreement": "The slab's 3 methods with dispersion span 0.09 eV, or 12% of r²SCAN+rVV10's value.", "zero_point_term_to_add_eV": {"r²SCAN+rVV10": -0.05}}, {"quantity": "saddle's energy from the gas", "definition": "The energy of the saddle less that of the reactants apart. It's negative where the saddle lies below the gas's level.", "eV": {"r²SCAN+rVV10": -0.17, "HSE06-D3(BJ)": -0.29, "rev-vdW-DF2": 0.01, "RPBE": 0.7, "ωB97M-V on a cluster": -0.06}, "agreement": "The slab's 3 methods with dispersion lie on both sides of zero, and span 0.30 eV, or 176% of r²SCAN+rVV10's value. RPBE, without dispersion, has the opposite sign to r²SCAN+rVV10.", "zero_point_term_to_add_eV": {"r²SCAN+rVV10": 0.0}}, {"quantity": "reverse barrier", "definition": "The energy of the saddle less that of the path's end.", "eV": {"r²SCAN+rVV10": 1.65, "HSE06-D3(BJ)": 1.65, "rev-vdW-DF2": 1.4, "RPBE": 1.46, "ωB97M-V on a cluster": 1.82}, "agreement": "The slab's 3 methods with dispersion span 0.25 eV, or 15% of r²SCAN+rVV10's value.", "zero_point_term_to_add_eV": {"r²SCAN+rVV10": -0.06}}, {"quantity": "largest rise", "definition": "Each method's own largest rise from one state to a later one, between the reactants and the products, among the states that it calculated. In r²SCAN+rVV10 it's from the adsorbed complex to the saddle.", "eV": {"r²SCAN+rVV10": 0.78, "HSE06-D3(BJ)": 0.81, "rev-vdW-DF2": 0.87, "RPBE": 0.7, "ωB97M-V on a cluster": 0.97}, "agreement": "The slab's 3 methods with dispersion span 0.09 eV, or 12% of r²SCAN+rVV10's value.", "zero_point_term_to_add_eV": {"r²SCAN+rVV10": -0.05}}, {"quantity": "adsorption energy", "definition": "The energy of the adsorbed complex less that of the reactants apart. It's negative where the gas binds, before it reacts. Only places near the reacting sites were searched.", "eV": {"r²SCAN+rVV10": -0.95, "HSE06-D3(BJ)": -1.09, "rev-vdW-DF2": -0.86, "RPBE": 0.1, "ωB97M-V on a cluster": -1.03}, "agreement": "The slab's 3 methods with dispersion agree on the sign, and span 0.23 eV, or 24% of r²SCAN+rVV10's value. RPBE, without dispersion, has the opposite sign to r²SCAN+rVV10.", "zero_point_term_to_add_eV": {"r²SCAN+rVV10": 0.05}}, {"quantity": "reaction energy", "definition": "The energy of the path's end less that of the reactants apart. It's negative where the step releases energy. The product is the minimum in which this path ends, and may not be the lowest.", "eV": {"r²SCAN+rVV10": -1.82, "HSE06-D3(BJ)": -1.93, "rev-vdW-DF2": -1.39, "RPBE": -0.76, "ωB97M-V on a cluster": -1.88}, "agreement": "The slab's 3 methods with dispersion agree on the sign, and span 0.54 eV, or 30% of r²SCAN+rVV10's value. RPBE, without dispersion, has the same sign as r²SCAN+rVV10.", "zero_point_term_to_add_eV": {"r²SCAN+rVV10": 0.05}}, {"quantity": "reaction energy to the lowest product found", "definition": "The same equation's energy, to the lowest product of a separate search over sites and conformers, which a learned potential proposed and DFT relaxed. No path to that product was calculated. This case's series take this value. Its route or site, before it relaxed: Si₂H₅ goes to a surface Ge atom and H to the other. In it Ge11 is bonded to Si160, Ge23, Ge27 and Ge12; Ge12 is bonded to H161, Ge28, Ge24 and Ge11; Si160 is bonded to H162, H163, Si159 and Ge11; H161 is bonded to Ge12.", "eV": {"r²SCAN+rVV10": -1.94, "HSE06-D3(BJ)": -2.08, "rev-vdW-DF2": -1.52, "RPBE": -0.88}, "agreement": "The slab's 3 methods with dispersion agree on the sign, and span 0.56 eV, or 29% of r²SCAN+rVV10's value. RPBE, without dispersion, has the same sign as r²SCAN+rVV10."}], "rate_constants": {"about": "log₁₀ of rates in s⁻¹ over one saddle at one site, by harmonic transition-state theory. Each takes its method's energies, and r²SCAN+rVV10's quantum vibrations of the atoms that the zero-point terms cover, with those under 50 cm⁻¹ raised to that. The spread is that of the methods with dispersion. It isn't the whole error, since tunnelling, other paths, anharmonic motion and the other atoms' entropy are left out. None is given where a barrier is too low for the theory, or from a molecule that the method binds by under 3kT. They haven't been checked against measurements, and aren't rates of growth or etching.", "tables": [{"of": "From the gas over the saddle. It's for a free site and an ideal gas at 1 Torr, and holds while adsorbed molecules mostly desorb again. None is given where they would mostly fill the site.", "rates": [{"celsius": 300, "log10_per_second": {"r²SCAN+rVV10": 2.7, "HSE06-D3(BJ)": 3.7, "rev-vdW-DF2": 1.1, "RPBE": -5.0, "ωB97M-V on a cluster": 1.7}, "spread_in_decades": 2.6}, {"celsius": 400, "log10_per_second": {"r²SCAN+rVV10": 2.5, "HSE06-D3(BJ)": 3.4, "rev-vdW-DF2": 1.2, "RPBE": -4.0, "ωB97M-V on a cluster": 1.7}, "spread_in_decades": 2.2}, {"celsius": 500, "log10_per_second": {"r²SCAN+rVV10": 2.4, "HSE06-D3(BJ)": 3.2, "rev-vdW-DF2": 1.3, "RPBE": -3.2, "ωB97M-V on a cluster": 1.7}, "spread_in_decades": 1.9}]}, {"of": "From the adsorbed complex over the saddle. The molecule can desorb instead, so this doesn't rank gases by how readily they react.", "rates": [{"celsius": 300, "log10_per_second": {"r²SCAN+rVV10": 6.3, "HSE06-D3(BJ)": 6.1, "rev-vdW-DF2": 5.6, "RPBE": null, "ωB97M-V on a cluster": 4.6}, "spread_in_decades": 1.7}, {"celsius": 400, "log10_per_second": {"r²SCAN+rVV10": 7.3, "HSE06-D3(BJ)": 7.1, "rev-vdW-DF2": 6.7, "RPBE": null, "ωB97M-V on a cluster": 5.9}, "spread_in_decades": 1.4}, {"celsius": 500, "log10_per_second": {"r²SCAN+rVV10": 8.0, "HSE06-D3(BJ)": 7.8, "rev-vdW-DF2": 7.5, "RPBE": null, "ωB97M-V on a cluster": 6.8}, "spread_in_decades": 1.2}]}, {"of": "Backwards from the path's end over the saddle.", "rates": [{"celsius": 300, "log10_per_second": {"r²SCAN+rVV10": -0.8, "HSE06-D3(BJ)": -0.8, "rev-vdW-DF2": 1.4, "RPBE": 0.9, "ωB97M-V on a cluster": -2.3}, "spread_in_decades": 3.7}, {"celsius": 400, "log10_per_second": {"r²SCAN+rVV10": 1.3, "HSE06-D3(BJ)": 1.3, "rev-vdW-DF2": 3.2, "RPBE": 2.7, "ωB97M-V on a cluster": 0.0}, "spread_in_decades": 3.2}, {"celsius": 500, "log10_per_second": {"r²SCAN+rVV10": 2.9, "HSE06-D3(BJ)": 2.9, "rev-vdW-DF2": 4.5, "RPBE": 4.1, "ωB97M-V on a cluster": 1.8}, "spread_in_decades": 2.7}]}]}, "states": {"about": "All of these are r²SCAN+rVV10's, unless a key names another method. An atom's number is its place in the cell, and a bonded neighbour is any atom within about 1.3 times the sum of the covalent radii, which at a saddle can be a mere contact. Energies count from the surface before the step, with any arriving gas far away. An imaginary wavenumber is from DFT's curvature along a direction that the optimiser's model gave, so its size is a lower limit. Stiff vibrations are the harmonic ones above 1300 cm⁻¹, of the atoms around the reacting bonds alone. Bader's charges are left out where their basins were doubtful, and on a slab with covalent bonds between like atoms, where their signs can mislead. Löwdin's are on another scale, and are too positive by the electrons that their orbitals miss, as their mean shows. A slab's gap and edges are those of the whole thin slab at its k-points, surface states and underside included, so they aren't the material's own. Those points omit Γ, so they can overstate even the slab's gap, and serve only to compare states. Where a molecule has no bound empty level, its LUMO is a state of its box. The dipole is the whole cell's, and is positive where its positive end is on top.", "in_order": [{"state": "the surface before the step", "is": "a minimum", "bonded_neighbours_Å": {"Ge11": "Ge23 2.43, Ge27 2.44, Ge12 2.53", "Ge12": "Ge11 2.53, Ge28 2.53, Ge24 2.53"}, "loewdin_charges_e": {"Ge11": 0.26, "Ge12": 0.01, "mean of all atoms": 0.03}, "gap_eV": {"r²SCAN+rVV10": 1.1, "HSE06-D3(BJ)": 1.51}, "band_edges_from_the_vacuum_eV": {"r²SCAN+rVV10": {"highest_filled": -6.46, "lowest_empty": -5.36}, "HSE06-D3(BJ)": {"highest_filled": -6.7, "lowest_empty": -5.19}}, "dipole_e_Å": -1.9}, {"state": "the arriving gas", "is": "a molecule of Si₂H₆", "lengths_Å": {"Si160–H161": 1.48}, "stiff_vibrations_per_cm": [2209, 2214, 2215, 2216, 2224, 2225], "bonded_neighbours_Å": {"Si160": "H163 1.48, H162 1.48, H161 1.48, Si159 2.34", "H161": "Si160 1.48"}, "loewdin_charges_e": {"Si160": 0.4, "H161": -0.07, "mean of all atoms": 0.05}, "homo_lumo_gap_eV": {"r²SCAN+rVV10": 7.19, "HSE06-D3(BJ)": 7.45}}, {"state": "the adsorbed complex", "is": "a minimum off the path, the lowest that was found with the gas whole, which may lie at another site", "energy_eV": -0.95, "lengths_Å": {"Si160–H161": 1.72, "H161–Ge11": 1.69, "Si160–Cl154": 2.57}, "stiff_vibrations_per_cm": [1543, 2225, 2230, 2248, 2255, 2259], "bonded_neighbours_Å": {"Ge11": "H161 1.69, Ge27 2.45, Ge23 2.46, Ge12 2.60", "Cl154": "Ge10 2.26, Si160 2.57", "Si160": "H162 1.48, H163 1.48, H161 1.72, Si159 2.34, Cl154 2.57", "H161": "Ge11 1.69, Si160 1.72"}, "loewdin_charges_e": {"Ge11": 0.18, "Cl154": -0.14, "Si160": 0.49, "H161": -0.08, "mean of all atoms": 0.03}, "gap_eV": {"r²SCAN+rVV10": 1.69, "HSE06-D3(BJ)": 2.08}, "dipole_e_Å": -1.43, "other_bonds_since_the_reactants": "Ge11–H161 and Cl154–Si160 formed"}, {"state": "the path's start", "is": "a minimum", "energy_eV": -0.73, "lengths_Å": {"Si160–Ge11": 4.01, "H161–Ge12": 1.84, "Si160–H161": 1.57}}, {"state": "the saddle", "is": "a saddle", "energy_eV": -0.17, "lengths_Å": {"Si160–Ge11": 2.91, "H161–Ge12": 1.65, "Si160–H161": 1.82}, "angles_deg": {"H161–Si160–Ge11": 76, "Si160–H161–Ge12": 120}, "imaginary_wavenumber_per_cm": 233, "stiff_vibrations_per_cm": [1625, 2161, 2195, 2228, 2255, 2264], "bonded_neighbours_Å": {"Ge11": "Ge27 2.49, Ge23 2.49, Ge12 2.51, Si160 2.91", "Ge12": "H161 1.65, Ge24 2.45, Ge28 2.45, Ge11 2.51", "Si160": "H162 1.48, H163 1.49, H161 1.82, Si159 2.34, Ge11 2.91", "H161": "Ge12 1.65, Si160 1.82"}, "loewdin_charges_e": {"Ge11": -0.1, "Ge12": 0.16, "Si160": 0.48, "H161": -0.03, "mean of all atoms": 0.03}, "gap_eV": {"r²SCAN+rVV10": 1.55, "HSE06-D3(BJ)": 1.93}, "dipole_e_Å": -1.54}, {"state": "the path's end", "is": "a minimum", "energy_eV": -1.82, "lengths_Å": {"Si160–Ge11": 2.4, "H161–Ge12": 1.53, "Si160–H161": 3.33}, "stiff_vibrations_per_cm": [2089, 2184, 2194, 2211, 2237, 2250], "bonded_neighbours_Å": {"Ge11": "Si160 2.40, Ge27 2.46, Ge23 2.46, Ge12 2.51", "Ge12": "H161 1.53, Ge24 2.43, Ge28 2.43, Ge11 2.51", "Si160": "H163 1.49, H162 1.49, Si159 2.33, Ge11 2.40", "H161": "Ge12 1.53"}, "loewdin_charges_e": {"Ge11": 0.01, "Ge12": 0.12, "Si160": 0.29, "H161": 0.01, "mean of all atoms": 0.03}, "gap_eV": {"r²SCAN+rVV10": 1.75, "HSE06-D3(BJ)": 2.16}, "dipole_e_Å": -1.68}]}, "structures": {"about": "Positions in Å of the reacting groups and the atoms that hold them, with the vacuum along +z. The slab is periodic in its plane, so two bonded atoms may be printed a cell apart. The minima and saddles are r²SCAN+rVV10's.", "the path's start": "Ge11 8.50 7.99 15.84; Ge12 10.98 7.98 15.17; Ge23 8.11 6.16 14.13; Ge24 11.90 6.00 14.04; Ge27 8.12 9.83 14.15; Ge28 11.92 9.99 14.09; Si159 11.24 6.75 19.68; Si160 11.75 8.45 18.14; H161 11.91 7.74 16.75; H162 10.66 9.42 17.95; H163 13.06 9.12 18.28; H164 12.41 5.87 19.86; H165 10.94 7.47 20.94; H166 10.04 6.02 19.20", "the saddle": "Ge11 8.59 8.00 15.65; Ge12 11.07 7.98 15.20; Ge23 8.09 6.10 14.11; Ge24 11.91 5.98 14.05; Ge27 8.10 9.89 14.11; Ge28 11.91 10.00 14.09; Si159 8.22 7.86 19.13; Si160 10.19 8.51 18.03; H161 11.41 7.92 16.81; H162 10.23 9.92 17.61; H163 11.40 8.20 18.85; H164 8.41 8.00 20.60; H165 7.19 8.80 18.62; H166 7.88 6.47 18.79", "the path's end": "Ge11 8.76 8.00 15.48; Ge12 11.27 8.00 15.33; Ge23 8.12 6.06 14.11; Ge24 11.90 6.03 14.06; Ge27 8.12 9.94 14.11; Ge28 11.90 9.97 14.06; Si159 6.88 8.08 19.27; Si160 8.75 8.02 17.88; H161 11.88 8.00 16.74; H162 9.62 9.20 18.13; H163 9.57 6.80 18.15; H164 7.45 8.13 20.64; H165 6.08 9.30 19.02; H166 6.07 6.85 19.12"}, "run_times": ["relaxations with the learned potential PET-MAD and D3(BJ) (158 atoms): 47 s on 8 vCPUs (AMD EPYC).", "r²SCAN+rVV10 relaxation in our DFT code, with the learned potential PET-MAD choosing the steps, 9 runs (158 to 166 atoms): 113 to 319 s each on 16 vCPUs (AMD EPYC, Intel Xeon).", "r²SCAN+rVV10 single point in our DFT code, with a search for lower electronic states, 12 runs (158 to 166 atoms): 208 to 451 s each on 16 vCPUs (AMD EPYC).", "search for the step's paths with the learned potential PET-MAD and D3(BJ) (166 atoms): 2,579 s on 16 vCPUs (Intel Xeon).", "r²SCAN+rVV10 relaxation of a molecule in our DFT code, with the learned potential PET-MAD choosing the steps (8 atoms): 16 s on 8 vCPUs (AMD EPYC).", "r²SCAN+rVV10 single point of a molecule in our DFT code, with a search for lower electronic states (8 atoms): 25 s on 8 vCPUs (AMD EPYC).", "r²SCAN+rVV10 search for saddles and their ends in our DFT code, with the learned potential PET-MAD choosing the steps (166 atoms): 2,475 s on 16 vCPUs (Intel Xeon).", "search for the lowest product with the learned potential PET-MAD and D3(BJ) (166 atoms): 537 s on 16 vCPUs (AMD EPYC).", "rev-vdW-DF2 single point in our DFT code, with a search for lower electronic states, 2 runs (158 to 166 atoms): 143 to 228 s each on 16 vCPUs (AMD EPYC).", "RPBE single point in our DFT code, with a search for lower electronic states, 2 runs (158 to 166 atoms): 155 to 191 s each on 16 vCPUs (AMD EPYC).", "HSE06-D3(BJ) single point in our DFT code, with a search for lower electronic states (166 atoms): 47 s on one H100.", "ωB97M-V single point in our DFT code, with a search for lower electronic states (166 atoms): 140 s on one H100.", "rev-vdW-DF2 single point of a molecule in our DFT code, with a search for lower electronic states (8 atoms): 11 s on 8 vCPUs (AMD EPYC).", "RPBE single point of a molecule in our DFT code, with a search for lower electronic states (8 atoms): 6 s on 8 vCPUs (AMD EPYC).", "HSE06-D3(BJ) single point of a molecule in our DFT code, with a search for lower electronic states (8 atoms): 13 s on 8 vCPUs (AMD EPYC).", "HSE06-D3(BJ) single point in our DFT code, with a search for lower electronic states (158 atoms): 40 s on one H200.", "rev-vdW-DF2 single points on 3 structures in our DFT code, with a search for lower electronic states (166 atoms): 709 s on 16 vCPUs (AMD EPYC).", "RPBE single points on 3 structures in our DFT code, with a search for lower electronic states (166 atoms): 906 s on 16 vCPUs (AMD EPYC).", "HSE06-D3(BJ) single points on 3 structures in our DFT code, with a search for lower electronic states (166 atoms): 115 s on one H200.", "r²SCAN+rVV10 force constants by finite differences in our DFT code, 4 runs (158 to 166 atoms): 837 to 3,730 s each on 16 vCPUs (AMD EPYC).", "r²SCAN+rVV10 force constants by finite differences in our DFT code (8 atoms): 80 s on 8 vCPUs (AMD EPYC).", "single points of a molecule or a capped cluster in HSE06-D3(BJ), ωB97M-V, r²SCAN+rVV10, in a triple-zeta basis, in our DFT code, 4 runs (26 to 34 atoms): 33 to 62 s each on 16 vCPUs (AMD EPYC, Intel Xeon).", "single points of a molecule or a capped cluster in HSE06-D3(BJ), ωB97M-V, r²SCAN+rVV10, in a triple-zeta basis, in our DFT code (8 atoms): 5 s on 8 vCPUs (AMD EPYC)."]}